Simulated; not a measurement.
{"formula": "InGaAs2", "space_group": "I-42d", "property": "point defect", "of": {"defect": "Mg on In's site"}, "method": {"name": "DD-RSH-CAM supercell at one k-point, with the atoms held where r²SCAN+rVV10 left them after a search in PBEsol, and corrected for its size", "program": "VASP 6.6.1, with our DFT code for the band gap and the permittivities, and pydefect 0.10.1 for the correction", "known_error": "Four deep acceptors' levels were 0.4 to 1.2 eV deeper than measured."}, "notes": ["Those differ slightly, which adds to the error of any difference between the runs, and can by itself fail a check.", "Only the nearest neighbours are listed, so longer bonds may be left out.", "A shallow level's depth isn't the hybrid's own, since the model takes its mass and permittivity from the study in r²SCAN."], "caution": "Some of these results are doubtful; see the notes after them.", "structure": {"cell": {"a": 5.875, "c": 11.654}, "sites": [["In", "4a", 0, 0, 0], ["Ga", "4b", 0, 0, 0.5], ["As", "8d", 0.2757, 0.25, 0.125]], "relaxed_in": "r²SCAN+rVV10", "starting_structure": "a calculated one from the Alexandria database"}, "values": {"host_band_gap_eV": 0.99, "stable_charges": [0, -1], "transition_levels": [{"charges": "0/-1", "above_valence_band_eV": 0.02, "below_conduction_band_eV": 0.97, "kind": "shallow acceptor"}]}, "ground_state": {"method": "r²SCAN+rVV10", "program": "our DFT code", "energy_above_hull_meV_per_atom": 8, "magnetic_order": "none"}, "notes_on_the_results": {"notes": ["Charges from +1 to −1 were calculated, in a supercell of 48 atoms whose images lie 11.0 Å apart. There, at one mean-value k-point, away from Γ, VASP relaxed six defect structures with PBEsol, and then, with r²SCAN+rVV10, the best at each charge that the defect held. A relaxation stops, often at its first step in the second functional, once it is predicted to gain under 4 meV more in the first or 8 meV in the second, and that gain is counted. One that runs out of steps may have up to 50 meV left. The size correction (after Kumagai and Oba) uses a static permittivity of 13.8 to 13.9 by axis, from our DFT code's perturbation theory with r²SCAN. That functional gives this crystal a direct gap of only 0.53 eV, so the permittivity is a rough one, from a coarse k-mesh that avoids the points of high symmetry.", "VASP then ran DD-RSH-CAM on two of the defect's structures and on the perfect cell, with the atoms held. Those are the states that were stable in r²SCAN or might become so, and the hybrid hasn't tested any other charge. The valence-band top is the perfect cell's highest level, moved by r²SCAN's step from its k-point to the true top, and the gap of 1.0 eV is DD-RSH-CAM's by our DFT code. DD-RSH-CAM's share of exact exchange falls from 100% at short range to 8% at long range, which is the inverse of the crystal's electronic permittivity, and is half way between at 0.4 Å.", "As the Fermi level rises through the gap, the defect's charge goes from 0 to −1. (0/−1) is shallow: no deeper state of its hole was found, and a hydrogen-like model with a calculated band mass of 0.32 free-electron masses binds it by roughly 0.023 eV. No positive state was found to be stable in the gap.", "Counting from the valence-band top, the study from r²SCAN+rVV10's energies, in HSE06's gap of 0.9 eV, has (0/−1) shallow, about 0.023 eV from the valence-band top by a hydrogen-like model.", "At a charge of −1, it has 4 As at 2.57 Å, where In had 4 As at 2.63 Å.", "In DD-RSH-CAM some of the charge is in a band at a charge of 0, so that state is left out.", "These further numbers aren't settled. A state at a charge of 0 isn't counted, since some of the charge is in a band. If it is counted, then by DD-RSH-CAM's own states, at 0 and −1, (0/−1) lies 0.15 eV above the valence-band top. The energy of so spread a hole depends on the cell. At its one k-point, the perfect crystal's highest filled level lies 0.18 eV below the valence-band top, and the hole gains up to 0.15 eV by exchange with itself.", "The remaining notes are on the crystal's structure and ground state.", "Only estimates put some other structures of this formula higher, so one may still be lower. They rest partly on a stored DFT result in our DFT code's r²SCAN, shifted by a fit to the scale of our DFT code's r²SCAN+rVV10, and partly on a structure that a learned potential relaxed, and DFT didn't.", "At its size, the gap in r²SCAN+rVV10 is typically 20 to 40% too narrow, by our tests, and can be under half the real one."]}, "run_times": {"this_property": ["Our DFT code, r²SCAN DFPT permittivity and Born charges with their ground state (8 atoms, 200 k-points, further k-points of its own for the field's response): 64 s on 16 vCPUs (AMD EPYC).", "Our DFT code, RPA@r²SCAN dielectric matrix at one q-point with its ground state (8 atoms, 4 k-points, 839 empty bands, 150 eV screening cutoff): 14 s on 16 vCPUs (AMD EPYC).", "Our DFT code, DD-RSH-CAM single point (8 atoms, 75 k-points): 49 s on 16 vCPUs (AMD EPYC).", "Our DFT code, r²SCAN single point, 2 runs (8 atoms): 7 s (75 k-points) and 13 s (200 k-points) on 4 vCPUs (AMD EPYC).", "Our DFT code, r²SCAN single point with band energies, 3 runs (8 atoms): from 10 s (5×5×5 k-mesh, bands at 4 k-points) to 21 s (147 k-points, bands at 70 k-points) on 4 vCPUs (AMD EPYC), summing to 42 s.", "Our DFT code, HSE06 single point (8 atoms, 75 k-points): 31 s on 16 vCPUs (AMD EPYC).", "Our DFT code, r²SCAN DFPT permittivity and Born charges with their ground state (8 atoms, 75 k-points): 9.6 min on 4 vCPUs (AMD EPYC).", "Our DFT code, r²SCAN DFPT Γ-point phonons with their ground state (8 atoms, 75 k-points): 8.4 min on 16 vCPUs (AMD EPYC).", "pydefect, finite-size charge corrections, 6 runs: 2 to 3 s each on 4 vCPUs (AMD EPYC), summing to 13 s.", "Its runs, timed or not, include those on the perfect crystal, and the semilocal search for the defect's structures."]}}